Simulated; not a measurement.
{"formula": "Ti2TlC", "space_group": "P6_3/mmc", "property": "Seebeck coefficient against doping and temperature", "of": {"carriers": "electrons"}, "method": {"name": "Boltzmann equation at a constant relaxation time, on r²SCAN's bands with spin–orbit coupling", "program": "The DFT code and BoltzTraP2 26.3.1", "known_error": "In our tests on six undoped semimetals at 300 K, it had the wrong sign in four, and missed the measured coefficients by 9 to 177 μV/K. In later tests with the DFT code on ScAs and WSi₂, whose bands overlap by over 1 eV, it had the right signs, and missed their small coefficients by up to 7 μV/K. Our only test on a doped crystal whose bands overlap by over 0.1 eV in r²SCAN was Cu₃SbSe₄, which is really a semiconductor, and there it missed measured coefficients by up to 340 μV/K. Our checks add no k-points between the lines that a note describes, so a value can occasionally be off by several times what they show, above all where many bands cross near an edge, as in a supercell."}, "notes": ["Each mass is that of one parabolic band with as many electrons and the same conductivity or Seebeck coefficient. Those are of the electrons alone, and count the undoped crystal's own among them. The Seebeck mass is null where no such band was found.", "The values without an axis are for grains of all orientations side by side.", "While one sign of carrier conducts, the coefficient depends on how the relaxation time changes with energy, and not on its length. The second set of values has scattering in proportion to the density of states, which in doped crystals missed measurements by more, nearly always falling short, and sometimes had the wrong sign. Among undoped semimetals it had the measured sign in CoSi, NbP, NbAs, TaAs and ScAs, but on r²SCAN's bands not in Fe₂VAl.", "Doping only moves the Fermi level in the static crystal's bands, which is crude at 10²¹ per cm³. Phonon drag and polarons are left out, and whether the crystal can be so doped or so heated isn't calculated."], "caution": "Some of these results are doubtful; see the notes after them.", "values": {"net_doping_per_cm3": [1e+18, 1e+19, 1e+20, 1e+21], "seebeck_coefficient_microvolt_per_K": {"300 K": [10, 10, 10, 9], "600 K": [21, 21, 21, 20], "900 K": [29, 29, 29, 28]}, "seebeck_coefficient_with_scattering_by_density_of_states_microvolt_per_K": {"300 K": [1, 1, 2, 6], "600 K": [2, 3, 3, 9], "900 K": [7, 7, 8, 13]}, "seebeck_coefficient_by_axis_microvolt_per_K": {"a": {"300 K": [12, 12, 11, 11], "600 K": [23, 23, 23, 22], "900 K": [33, 33, 33, 33]}, "c": {"300 K": [-6, -6, -6, -7], "600 K": [-8, -8, -8, -11], "900 K": [-16, -17, -17, -19]}}, "conductivity_over_relaxation_time_1e18_per_ohm_m_s": {"300 K": [250, 250, 240, 230], "600 K": [250, 250, 250, 230], "900 K": [250, 250, 250, 230]}, "conductivity_over_relaxation_time_by_axis_1e18_per_ohm_m_s": {"a": {"300 K": [340, 340, 340, 320], "600 K": [340, 340, 340, 320], "900 K": [350, 350, 340, 320]}, "c": {"300 K": [55, 55, 55, 58], "600 K": [57, 57, 57, 59], "900 K": [58, 58, 58, 60]}}, "undoped_seebeck_coefficient_microvolt_per_K": {"300 K": 10, "600 K": 21, "900 K": 29}, "undoped_seebeck_coefficient_with_scattering_by_density_of_states_microvolt_per_K": {"300 K": 1, "600 K": 2, "900 K": 7}, "undoped_seebeck_coefficient_by_axis_microvolt_per_K": {"a": {"300 K": 12, "600 K": 23, "900 K": 33}, "c": {"300 K": -6, "600 K": -8, "900 K": -16}}, "undoped_conductivity_over_relaxation_time_1e18_per_ohm_m_s": {"300 K": 250, "600 K": 250, "900 K": 250}, "undoped_conductivity_over_relaxation_time_by_axis_1e18_per_ohm_m_s": {"a": {"300 K": 340, "600 K": 340, "900 K": 350}, "c": {"300 K": 55, "600 K": 57, "900 K": 58}}, "undoped_carriers_of_each_sign_per_cm3": {"300 K": 9.2e+21, "600 K": 9.2e+21, "900 K": 9.1e+21}, "fermi_level_above_the_conduction_band_bottom_eV": {"300 K": [1.03, 1.03, 1.03, 1.08], "600 K": [1.03, 1.03, 1.04, 1.08], "900 K": [1.04, 1.04, 1.04, 1.09]}, "conductivity_mass_in_electron_masses": {"300 K": [2.3, 2.3, 2.3, 2.5], "600 K": [2.2, 2.3, 2.3, 2.4], "900 K": [2.2, 2.2, 2.2, 2.4]}, "seebeck_mass_in_electron_masses": {"300 K": [null, null, null, null], "600 K": [null, null, null, null], "900 K": [null, null, null, null]}, "overlap_of_these_bands_eV": 1.78}, "structure": {"cell": {"a": 3.161, "c": 14.119}, "sites": [["Ti", "4f", "1/3", "2/3", 0.5777], ["Tl", "2c", "1/3", "2/3", 0.25], ["C", "2a", 0, 0, 0]], "relaxed_in": "r²SCAN", "starting_structure": "a calculated one from the Materials Project"}, "ground_state": {"method": "r²SCAN", "program": "dft", "energy_above_hull_meV_per_atom": 0, "magnetic_order": "none"}, "notes_on_the_results": {"notes": ["The undoped crystal's own electrons and holes change the coefficient by 10 μV/K or more up to 10²¹ per cm³ at 300 K, up to 10²¹ at 600 K and up to 10²¹ at 900 K, and the second set's often at heavier doping and lower temperature too. Those values, of which some even have their sign reversed, hang on the overlap, and on giving electrons and holes the same relaxation time. r²SCAN can close a real gap. HSE06 gives these bands no gap.", "The bands have an overlap of 1.78 eV, against an overlap of 1.82 eV without spin–orbit coupling. A narrow gap or an overlap can change much with the method, and these results with it.", "The sums count the calculated bands' states within 1.2 eV of the band edges, with BoltzTraP2's limit on the Fermi function's argument (fd._FD_XMAX) set to 60. For the second set, our script finds the mean squared velocity at each energy in bins of 0.005 meV, on up to eight randomly shifted k-meshes.", "BoltzTraP2 interpolated the bands from 1,967 k-points that symmetry leaves distinct, and misses further points in and around the overlap by about 3 meV. The crystal's lattice planes lie up to 14.1 Å apart, so each k-point near a band edge was put on a line of 12 across the zone, at right angles to those planes. As a check, the sums were repeated with lines of half as many, and with a Fourier series that is smoother from one line to the next, and on a coarser mesh of the interpolated bands, each time with other random shifts. That changes the given tables of Seebeck coefficients and conductivities by 3% or less, with a coefficient's size taken as at least 86 μV/K and at most 500.", "If the real crystal has a gap, even HSE06 may leave it too narrow or closed, since the structure was relaxed without one, which can move the bonds that set it.", "The undoped values hang on the overlap, and the coefficient above all on the assumption that electrons and holes have the same relaxation time.", "No doping that was calculated gives the coefficient the carriers' own sign, so they have no power factor."]}, "run_times": {"this_property": ["r²SCAN+SOC single point with band energies, 4 runs (8 atoms, 507 k-points): from 10 s (bands at 38 k-points) to 29 s (bands at 250 k-points) on 16 vCPUs (AMD EPYC), summing to 82 s.", "r²SCAN+SOC single point with band energies, 5 runs (8 atoms, 507 k-points): from 65 s to 3.1 min (both of those: bands at 245 k-points) on 4 vCPUs (Intel Xeon), summing to 9.9 min.", "BoltzTraP2, band interpolation and Boltzmann transport, 4 runs (8 atoms, 12 bands): from 2.2 min to 4.7 min (both of those: 1,967 irreducible k-points) on 4 vCPUs (AMD EPYC), summing to 14 min.", "Together these used 1.9 vCPU-hours."]}}